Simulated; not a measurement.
{"formula": "Hf2Ir", "space_group": "Fd-3m", "property": "plasma frequency and Fermi velocity", "method": {"name": "r²SCAN", "program": "The DFT code and BoltzTraP2 26.3.1", "known_error": "In our tests on 28 metals, its plasma frequencies missed the measured ones by 13% in the median and were mostly too high, most of all in the magnets Fe and FeSn, at 1.7 and 2.6 times the measured."}, "notes": ["BoltzTraP2 interpolated the bands from 22 irreducible k-points. The sums over the Fermi surface are at 300 K, without spin–orbit coupling. The plasma frequency is Drude's, unscreened. All electrons are taken to have one mean free path λ, which isn't calculated. Correlations that make electrons heavier are left out."], "caution": "The crystal's structure or ground state is in some doubt; see the notes after the results.", "values": {"plasma_frequency_eV": 1.92, "rms_fermi_velocity_1e5_m_per_s": 1.86, "resistivity_times_mean_free_path_1e-16_ohm_m2": 26.1}, "structure": {"origin_choice": 2, "cell": {"a": 12.346}, "sites": [["Hf", "16c", 0, 0, 0], ["Hf", "48f", 0.4379, 0.125, 0.125], ["Ir", "32e", 0.2225, 0.2225, 0.2225]], "relaxed_in": "r²SCAN", "starting_structure": "a calculated one from the Materials Cloud three-dimensional crystals database, as copied in the data set Massive Atomic Diversity"}, "ground_state": {"method": "r²SCAN", "program": "dft", "energy_above_hull_meV_per_atom": 42, "magnetic_order": "none"}, "notes_on_the_results": {"notes": ["On their own k-mesh, these sums have 0.79 states per eV and atom at the Fermi level.", "The remaining notes are on the crystal's structure and ground state.", "The crystal lies 42 meV per atom above another structure of this formula, one from OQMD in space group Pnma."]}, "run_times": {"this_property": ["r²SCAN single point with band energies, 3 runs (24 atoms, 5×5×5 k-mesh): from 14 s (bands at 16 k-points) to 2.2 min (bands at 320 k-points) on 16 vCPUs (AMD EPYC), summing to 2.8 min.", "BoltzTraP2, band interpolation and Boltzmann transport, 2 runs (24 atoms): 4 s (11 bands, 16 irreducible k-points) and 4 s (12 bands, 22 irreducible k-points) on 4 vCPUs (AMD EPYC).", "Together these used 45 vCPU-minutes."]}}